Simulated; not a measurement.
{"formula": "Mg2IrSb", "space_group": "P6_3/mmc", "property": "relaxed structure and formation energy", "method": {"name": "r²SCAN", "program": "our DFT code", "known_error": "On compounds other than oxides and halides in our tests, it missed measured formation enthalpies by 0.06 eV per atom and volumes by 1.6% on average. Its competing phases and elements may have used one too. Put on one zero, their energies agreed within 0.13 meV per atom in nine of ten, but about one magnetic run in fifty ended in another state."}, "notes": ["A learned potential took the relaxation's first steps, and DFT finished it. No distortion of lower symmetry was looked for, except any that an order of spins or orbitals brings, so the crystal may be unstable against one.", "The values with spin–orbit coupling rest on a further run, with no atom moved. All the others leave it out. In our tests on six compounds, our DFT code and VASP differed by 0.01 eV per atom on average in the coupling's effect on the formation energy.", "The hull is built from a list of measured and predicted phases of these elements, in the same method. Most of those were relaxed by a learned potential and then loosely by DFT, which in a few left the potential's cell as it was.", "In our tests the cohesive energies of 22 transition metals missed by 0.4 eV per atom on average, and a compound carries its elements' errors in proportion.", "The states at the Fermi level are averaged over about 0.1 eV.", "The formation energy is relative to hcp Mg, fcc Ir and rhombohedral Sb.", "Our list of phases has no other structure of this formula, so none was compared."], "structure": {"cell": {"a": 4.548, "c": 8.488}, "sites": [["Mg", "4f", "1/3", "2/3", 0.5768], ["Ir", "2c", "1/3", "2/3", 0.25], ["Sb", "2b", 0, 0, 0.25]], "relaxed_in": "r²SCAN", "before_relaxation": {"source": "a guess, made by putting other elements into another crystal's structure, and relaxing or resizing it with learned potentials", "space_group": "P6_3/mmc", "cell": {"a": 4.531, "c": 8.469}, "sites": [["Mg", "4f", "1/3", "2/3", 0.5755], ["Ir", "2c", "1/3", "2/3", 0.25], ["Sb", "2b", 0, 0, 0.25]]}}, "values": {"formation_energy_eV_per_atom": -0.456, "energy_above_hull_meV_per_atom": 9, "cohesive_energy_eV_per_atom": 3.73, "band_gap_eV": 0.0, "states_at_fermi_level_per_eV_per_atom": 0.22, "unenhanced_sommerfeld_coefficient_mJ_per_K2_per_mol_of_atoms": 0.51, "density_g_per_cm3": 7.92, "volume_Å3_per_atom": 19.01, "magnetic_order": "none", "formation_energy_with_spin_orbit_eV_per_atom": -0.445, "band_gap_with_spin_orbit_eV": 0.0, "states_at_fermi_level_with_spin_orbit_per_eV_per_atom": 0.21, "dimensions_of_bonding": 3, "is_polar": false, "nearest_neighbours_Å": {"Ir–Sb": 2.63, "Mg–Ir": 2.77}, "neighbours": {"Mg": "4 Ir (1 at 2.77 and 3 at 3.01 Å), 4 Mg (3 at 2.93 and 1 at 2.94 Å) and 3 Sb at 3.01 Å", "Ir": "3 Sb at 2.63 Å and 8 Mg (2 at 2.77 and 6 at 3.01 Å)", "Sb": "3 Ir at 2.63 Å and 6 Mg at 3.01 Å"}, "lowest_mixture_of_other_formulas": [{"formula": "Mg3Sb2", "space_group": "Ia-3", "share_of_atoms": 0.417, "formation_energy_eV_per_atom": -0.517, "structure_is_from": "the Materials Project"}, {"formula": "MgIr", "space_group": "Cmce", "share_of_atoms": 0.333, "formation_energy_eV_per_atom": -0.401, "structure_is_from": "the Materials Project"}, {"formula": "MgIrSb", "space_group": "Fm-3m", "share_of_atoms": 0.25, "formation_energy_eV_per_atom": -0.463, "structure_is_from": "our own calculations"}], "energy_above_that_mixture_meV_per_atom": 9}, "notes_on_the_results": {"notes": ["The Mg₃Sb₂ in the mixture lies 21 meV per atom below its usual form, which is in space group P-3m1 (COD 1539534).", "The relaxed crystal is itself among the listed phases, one built by analogy with a form of Mg₂IrSn.", "No moments survive from a start with parallel spins.", "Its electrons could fill whole bands, but these overlap the next by at least 1.46 eV."]}, "run_times": {"relaxation_and_ground_state": ["The learned potential PET-MAD, first guess at the structure, which DFT may not use (8 atoms): 14 s on 4 vCPUs (AMD EPYC).", "Our DFT code, r²SCAN single point, 4 runs (8 atoms): from 7 s (75 k-points, spin-polarised) to 14 s (320 k-points, spin-polarised, light settings) on 4 vCPUs (AMD EPYC), summing to 39 s.", "Our DFT code, r²SCAN relaxation (8 atoms, 320 k-points, 5 steps): 12 s on 4 vCPUs (AMD EPYC).", "Our DFT code, r²SCAN single point with band energies (8 atoms, 405 k-points, bands at 147 k-points): 22 s on 4 vCPUs (AMD EPYC).", "Our DFT code, r²SCAN single point with density of states (8 atoms, 196 k-points, 1,568-point k-mesh for the density of states): 15 s on 4 vCPUs (AMD EPYC).", "Our DFT code, r²SCAN+SOC single point with density of states (8 atoms, 196 k-points, 1,568-point k-mesh for the density of states): 16 s on 16 vCPUs (AMD EPYC).", "Together these used 11 vCPU-minutes."]}}